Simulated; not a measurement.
{"formula": "BaSrZn2O2Te2", "space_group": "P3m1", "property": "elastic stiffness", "method": {"name": "r²SCAN, from the stresses under strains of about 1% with the atoms relaxed, at 0 K", "program": "dft", "known_error": "In our tests of r²SCAN on semiconductors and insulators without moments, the bulk modulus was typically 6% from the measured one (167 crystals), and the shear modulus 4%, mostly too high (57)."}, "notes": ["The constants are the independent ones, in Voigt's notation, with x along a and y in the plane of a and b.", "The first three moduli are a polycrystal's, as Hill's means of Reuss's and Voigt's bounds, and they give the sound speeds and the Debye temperature. The hydrostatic bulk modulus is a single crystal's, in the limit of zero pressure. The minimum conductivity is Cahill's estimate of what vibrations alone would carry in the same solid fully disordered, at high temperature, and isn't the crystal's.", "An elastically stable crystal can still have unstable vibrations.", "The values leave out spin–orbit coupling.", "The remaining notes are on the crystal's structure and ground state.", "The gap in r²SCAN is typically 20 to 30% too narrow, by our tests.", "With spin–orbit coupling a gap in r²SCAN is usually too narrow, so it needn't be nearer the real one than the gap without."], "values": {"bulk_modulus_GPa": 49.3, "shear_modulus_GPa": 24.9, "young_modulus_GPa": 63.9, "poisson_ratio": 0.28, "elastically_stable": true, "elastic_constants_GPa": {"C11": 93.8, "C12": 43.4, "C13": 26.2, "C33": 72.8, "C44": 22.9, "C14": -2.2}, "density_g_per_cm3": 5.41, "hydrostatic_bulk_modulus_GPa": 48.4, "bulk_modulus_bounds_GPa": [48.4, 50.2], "shear_modulus_bounds_GPa": [24.6, 25.2], "universal_anisotropy_index": 0.16, "bulk_over_shear_modulus": 1.98, "young_moduli_along_x_y_z_GPa": [70.3, 70.3, 62.8], "linear_compressibilities_along_x_y_z_per_TPa": [5.41, 5.41, 9.84], "longitudinal_sound_speed_km_per_s": 3.91, "transverse_sound_speed_km_per_s": 2.14, "mean_sound_speed_km_per_s": 2.39, "debye_temperature_K": 244, "minimum_lattice_thermal_conductivity_W_per_m_K": 0.54}, "structure": {"cell": {"a": 4.253, "c": 12.599}, "sites": [["Ba", "1a", 0, 0, 0], ["Sr", "1b", "1/3", "2/3", 0.5003], ["Zn", "1c", "2/3", "1/3", 0.3066], ["Zn", "1c", "2/3", "1/3", 0.7916], ["O", "1c", "2/3", "1/3", 0.4566], ["O", "1c", "2/3", "1/3", 0.942], ["Te", "1a", 0, 0, 0.7074], ["Te", "1b", "1/3", "2/3", 0.222]], "relaxed_in": "r²SCAN", "starting_structure": "a calculated one from the Open Quantum Materials Database"}, "ground_state": {"method": "r²SCAN", "program": "dft", "energy_above_hull_meV_per_atom": 29, "magnetic_order": "none"}, "run_times": {"this_property": ["r²SCAN relaxation in a fixed cell for the elastic constants, 4 runs (8 atoms, 144 k-points): from 15 s (4 steps) to 23 s (5 steps) on 16 vCPUs (AMD EPYC), summing to 77 s.", "r²SCAN relaxation in a fixed cell for the elastic constants (8 atoms, 144 k-points, 2 steps): 17 s on 4 vCPUs (AMD EPYC).", "Together these used 22 vCPU-minutes."]}}